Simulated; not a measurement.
{"formula": "Cu2BeGeSe4", "space_group": "I-42m", "property": "relaxed structure and formation energy", "method": {"name": "r²SCAN", "program": "our DFT code", "known_error": "On compounds other than oxides and halides in our tests, it missed measured formation enthalpies by 0.06 eV per atom and volumes by 1.6% on average. Its competing phases and elements may have used one too. Put on one zero, their energies agreed within 0.13 meV per atom in nine of ten, but about one magnetic run in fifty ended in another state."}, "notes": ["A learned potential took the relaxation's first steps, and DFT finished it. No distortion of lower symmetry was looked for, except any that an order of spins or orbitals brings, so the crystal may be unstable against one.", "The hull is built from a list of measured and predicted phases of these elements, in the same method. Most of those were relaxed by a learned potential and then loosely by DFT, which in a few left the potential's cell as it was.", "In our tests the cohesive energies of 22 transition metals missed by 0.4 eV per atom on average, and a compound carries its elements' errors in proportion.", "The formation energy is relative to fcc Cu, hcp Be, diamond Ge and trigonal Se.", "Our list of phases has no other structure of this formula, so none was compared.", "r²SCAN puts Cu's and Ag's filled d levels too high, so such a compound's gap is typically 0.6 to 1.1 eV too narrow, and can close."], "caution": "Some of these results are doubtful; see the notes after them.", "structure": {"cell": {"a": 5.382, "c": 11.213}, "sites": [["Cu", "4d", 0, 0.5, 0.25], ["Be", "2a", 0, 0, 0], ["Ge", "2b", 0, 0, 0.5], ["Se", "8i", 0.238, 0.238, 0.1225]], "relaxed_in": "r²SCAN", "before_relaxation": {"source": "a calculated one, made by putting other elements into a structure from the Materials Project or the Crystallography Open Database and relaxing it with the learned potential PET-OMat", "space_group": "I-42m", "cell": {"a": 5.443, "c": 11.281}, "sites": [["Cu", "4d", 0, 0.5, 0.25], ["Be", "2a", 0, 0, 0], ["Ge", "2b", 0, 0, 0.5], ["Se", "8i", 0.2348, 0.2348, 0.1231]]}}, "values": {"formation_energy_eV_per_atom": -0.428, "energy_above_hull_meV_per_atom": 36, "cohesive_energy_eV_per_atom": 3.63, "band_gap_eV": 0.0, "states_at_fermi_level_per_eV_per_atom": 0.017, "unenhanced_sommerfeld_coefficient_mJ_per_K2_per_mol_of_atoms": 0.04, "density_g_per_cm3": 5.36, "volume_Å3_per_atom": 20.3, "magnetic_order": "none", "dimensions_of_bonding": 3, "is_polar": false, "nearest_neighbours_Å": {"Be–Se": 2.27, "Cu–Se": 2.38, "Ge–Se": 2.42}, "neighbours": {"Cu": "4 Se at 2.38 Å [CuSe₄ tetrahedron]", "Be": "4 Se at 2.27 Å [BeSe₄ tetrahedron]", "Ge": "4 Se at 2.42 Å [GeSe₄ tetrahedron]", "Se": "1 Be at 2.27 Å, 2 Cu at 2.38 Å and 1 Ge at 2.42 Å"}, "shortest_distances_of_other_pairs_Å": {"Cu–Cu": 3.81, "Be–Ge": 3.81, "Cu–Be": 3.89, "Cu–Ge": 3.89}, "lowest_mixture_of_other_formulas": [{"formula": "Cu5Ge2Se7", "space_group": "C2", "share_of_atoms": 0.7, "formation_energy_eV_per_atom": -0.311, "structure_is_by_analogy": true}, {"formula": "BeSe", "space_group": "F-43m", "share_of_atoms": 0.25, "formation_energy_eV_per_atom": -0.939, "structure_is_from": "the Materials Project"}, {"formula": "GeSe2", "space_group": "P2_1/c", "share_of_atoms": 0.037, "formation_energy_eV_per_atom": -0.317, "structure_is_from": "the Materials Project"}, {"formula": "Ge", "share_of_atoms": 0.013}], "energy_above_that_mixture_meV_per_atom": 36}, "repeats": [{"of": "relaxation and ground state", "report": ["VASP relaxed Cu₂BeGeSe₄ again in r²SCAN, from our DFT code's structure but with its own starting spins, with VASP's own PAW files and energies of the elements. Our DFT code's values are in brackets.", "It has space group I-42m, with a = 5.382 Å (5.382 Å), c = 11.210 Å (11.213 Å), and no atom shifted by more than 0.003 Å within the cell.", "Formation energy: −0.431 eV per atom (−0.428).", "Volume: 20.30 Å³ per atom (20.30).", "Gap: 0.00 eV (0.00)."], "run_times": {"this_calculation": ["The learned potential PET-OMat, finite-difference Hessian to precondition DFT's relaxation (8 atoms): 9 s on 4 vCPUs (Intel Xeon)."]}}], "notes_on_the_results": {"notes": ["The states at the Fermi level are averaged over about 0.1 eV. The mesh of k-points doesn't resolve so few, so they and the Sommerfeld coefficient are only rough.", "No lower state came from starting with parallel spins.", "Any gap is under 0.05 eV, as the valence and conduction bands touch or nearly do. They are at most 0.04 eV apart."]}, "run_times": {"relaxation_and_ground_state": ["The learned potential PET-MAD, first guess at the structure, which DFT may not use (8 atoms): 11 s on 4 vCPUs (AMD EPYC).", "Our DFT code, r²SCAN single point, 5 runs (8 atoms): from 6 s (200 k-points, light settings) to 14 s (600 k-points) on 4 vCPUs (AMD EPYC), summing to 50 s.", "Our DFT code, r²SCAN relaxation (8 atoms, 245 k-points, 4 steps): 21 s on 4 vCPUs (AMD EPYC).", "Our DFT code, r²SCAN single point with band energies, 2 runs (8 atoms, 288 k-points): 14 s (bands at 7 k-points) and 24 s (bands at 114 k-points) on 4 vCPUs (AMD EPYC).", "Our DFT code, r²SCAN single point with band energies (8 atoms, 288 k-points, bands at 399 k-points): 18 s on 16 vCPUs (AMD EPYC).", "Together these used 13 vCPU-minutes."]}}